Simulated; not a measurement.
{"formula": "ZnBeTe2", "space_group": "Cm", "property": "electric field gradients and quadrupole couplings", "method": {"name": "r²SCAN+rVV10", "program": "dft", "known_error": "In our tests on 74 crystals, 83 quadrupole couplings of various elements lay typically 10% from the measured ones, and within 25% four times in five, though small ones can be far off."}, "notes": ["The gradients are for atoms at rest. Vzz is the tensor's principal value of largest size. A coupling is the size of eQVzz/h, for the isotope's tabulated quadrupole moment Q (Stone, IAEA, INDC(NDS)-0833, 2021). A site's number counts its element's sites in the structure's order.", "Spin–orbit coupling is left out, which can move the gradients at and beside Te. In our tests it moved some heavy elements' by next to nothing, and Bi's in Bi₂Se₃ by over half.", "The remaining notes are on the crystal's structure and ground state.", "The gap in r²SCAN+rVV10 is typically 20 to 30% too narrow, by our tests.", "With spin–orbit coupling a gap in r²SCAN+rVV10 is usually too narrow, so it needn't be nearer the real one than the gap without."], "caution": "Some of these results are doubtful; see the notes after them.", "values": {"sites": {"Zn1": {"Vzz_1e21_V_per_m2": -1.16, "asymmetry": 0.26, "Vzz_axis": "at 51° to its shortest bond (to Te)", "isotope": "67Zn", "quadrupole_coupling_size_MHz": 3.42, "highest_NQR_line_MHz": 1.01}, "Zn2": {"Vzz_1e21_V_per_m2": -0.106, "asymmetry": 0.9, "Vzz_axis": "towards a neighbouring Te", "isotope": "67Zn", "quadrupole_coupling_size_MHz": 0.312, "highest_NQR_line_MHz": 0.084}, "Be1": {"Vzz_1e21_V_per_m2": 0.07, "asymmetry": 0.04, "isotope": "9Be", "quadrupole_coupling_size_MHz": 0.09, "highest_NQR_line_MHz": 0.045}, "Be2": {"Vzz_1e21_V_per_m2": -0.044, "asymmetry": 0.29, "isotope": "9Be", "quadrupole_coupling_size_MHz": 0.056, "highest_NQR_line_MHz": 0.028}, "Te1": {"Vzz_1e21_V_per_m2": -3.03, "asymmetry": 0.53}, "Te2": {"Vzz_1e21_V_per_m2": 1.15, "asymmetry": 0.11}, "Te3": {"Vzz_1e21_V_per_m2": 3.15, "asymmetry": 0.9}, "Te4": {"Vzz_1e21_V_per_m2": -2.96, "asymmetry": 0.58}}}, "structure": {"cell": {"a": 15.374, "b": 4.125, "c": 7.168, "beta": 117.48}, "sites": [["Zn", "2a", 0, 0, 0], ["Zn", "2a", 0.2434, 0, 0.9112], ["Be", "2a", 0.4943, 0, 0.4907], ["Be", "2a", 0.7498, 0, 0.418], ["Te", "2a", 0.0524, 0, 0.7021], ["Te", "2a", 0.3114, 0, 0.3216], ["Te", "2a", 0.568, 0, 0.2485], ["Te", "2a", 0.8093, 0, 0.7967]], "relaxed_in": "r²SCAN+rVV10", "starting_structure": "a calculated one from the Alexandria database"}, "ground_state": {"method": "r²SCAN+rVV10", "program": "dft", "energy_above_hull_meV_per_atom": 27, "magnetic_order": "none"}, "notes_on_the_results": {"notes": ["Where the asymmetry is near 1, Vzz's sign and axis say little."]}, "run_times": {"this_property": ["r²SCAN+rVV10 single point with electric field gradients (8 atoms, 192 k-points): 35 s on 4 vCPUs (AMD EPYC)."]}}